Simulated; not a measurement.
{"formula": "BaSrCa2Se4", "space_group": "P2/m", "property": "refractive index and optical absorption", "method": {"name": "r²SCAN+rVV10 by independent particles, moved to HSE06's gap, without excitons, local fields, phonons or spin–orbit coupling", "program": "dft", "known_error": "In our tests on 54 crystals with direct gaps over 1.2 eV, it missed the refractive index measured below the gap by 3% on average, while Abbe numbers were about a quarter too high, and absorption near the edge was often only half the measured."}, "notes": ["The onsets share the error of HSE06's gap. In our tests on 150 semiconductors to which it gave 1 to 4 eV, HSE06 missed the measured gap by 0.3 eV on average, and was up to about 1 eV too narrow in ionic ones.", "The remaining notes are on the crystal's structure and ground state.", "The gap in r²SCAN+rVV10 is typically 20 to 30% too narrow, by our tests."], "caution": "Some of these results are doubtful; see the notes after them.", "values": {"refractive_index_at_long_wavelengths": 2.23, "electronic_permittivity": 4.97, "refractive_index_at_589_nm": 2.35, "refractive_index_at_589_nm_by_polarisation": {"along b": 2.34, "at 7° from a": 2.34, "nearly perpendicular to the ab plane": 2.35}, "birefringence_at_long_wavelengths": 0.008, "birefringence_at_589_nm": 0.013, "abbe_number": 14, "onset_of_direct_absorption_at_1_per_μm_eV": 3.45, "onset_above_band_gap_eV": 0.64, "onset_of_direct_absorption_at_10_per_μm_eV": 3.63, "direct_absorption_at_589_nm_per_μm": 0, "efficiency_of_an_ideal_solar_cell_0.5_μm_thick_by_direct_absorption_percent": 1.8}, "structure": {"cell": {"a": 7.554, "b": 4.358, "c": 7.575, "beta": 109.39}, "sites": [["Ba", "1a", 0, 0, 0], ["Sr", "1e", 0.5, 0.5, 0], ["Ca", "1f", 0, 0.5, 0.5], ["Ca", "1g", 0.5, 0, 0.5], ["Se", "2m", 0.2505, 0, 0.7324], ["Se", "2n", 0.264, 0.5, 0.2727]], "relaxed_in": "r²SCAN+rVV10", "starting_structure": "a calculated one from the Alexandria database"}, "ground_state": {"method": "r²SCAN+rVV10", "program": "dft", "energy_above_hull_meV_per_atom": 34, "magnetic_order": "none"}, "notes_on_the_results": {"notes": ["Every transition is moved up by 0.49 eV, which makes the least direct gap 2.83 eV, as in HSE06. The band gap in HSE06 is 2.81 eV, and without phonons nothing is absorbed between the two.", "The transition across r²SCAN+rVV10's least direct gap, at Γ, is weak: its Kane energy 2|p|²/m is 0.08 eV, as a mean over polarisations. The first transition at that point whose mean Kane energy is 1 eV or more lies 0.68 eV higher.", "Direct absorption that is under 1 per μm, but can still matter in a thick piece, begins at the least direct gap of 2.83 eV.", "The polarisations' onsets lie close together: their spread, from where one reaches 1 per μm to where all do, is 0.07 eV.", "Up to 10 eV, the mean ε₂, smoothed, has a peak of 7.8 at 6.6 eV.", "Sunlight (AM1.5G) offers 3.0 mA/cm² above the band gap of 2.81 eV, of which a film 500 nm thick on a mirror, with no reflection at its front, absorbs 0.8. With only the radiative loss of a perfect absorber with that gap, a film's efficiency would be 1.8%.", "Spin–orbit coupling, which is left out, narrows the least direct gap by 0.13 eV, and may move the onsets by as much. The Abbe number would be lower, with the edge so near to blue light."]}, "run_times": {"this_property": ["HSE06 single point with band energies (8 atoms, 48 k-points, bands at 2 k-points): 24 s on 16 vCPUs (AMD EPYC).", "r²SCAN+rVV10 single point with independent-particle optics, 2 runs (8 atoms, 80 k-points): 18 s (1 k-point for the optics, 36 empty bands) and 8.7 min (62 empty bands) on 4 vCPUs (AMD EPYC).", "Together these used 43 vCPU-minutes."]}}